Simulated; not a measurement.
{"formula": "CaZn2IrO6", "space_group": "C2/c", "property": "magnetic ground state among collinear orders", "method": {"name": "r²SCAN", "program": "dft", "known_error": "On insulators without a U in our tests, it told rightly whether a magnet has a net moment or is an antiferromagnet in 124 of 135, missed measured ordered moments by 0.4 μB on average, and gave an order to 9 of 22 that really have none. Its competing phases and elements may have used any of our builds. Put on one zero, their energies agreed within 0.13 meV per atom in nine of ten, but about one magnetic run in fifty ended in another state."}, "notes": ["The moments are spins alone, and a site's is that within a sphere whose radius is about 0.4 of its atom's shortest bond. That holds only a third to three quarters of a 4d or 5d ion's spin.", "A label such as O1 counts that element's sites, in the structure's order.", "The values with spin–orbit coupling rest on a further run, with no atom moved and the spins started along c. All the others leave it out.", "The magnetic orders were compared without spin–orbit coupling, which is strong on Ir, and can change which is lowest."], "caution": "Some of these results are doubtful; see the notes after them.", "values": {"magnetic_order": "antiferromagnetic", "kind_of_order_is_decided_in_this_method": true, "net_moment_μB_per_formula_unit": 0.0, "site_moments_μB": {"Ir": [1.04, -1.04], "O1": [0.25, -0.25], "O2": [0.08, -0.08], "O3": [0.13, -0.13]}, "with_spin_orbit": {"sizes_of_spin_moments_μB": {"Ir": 0.96, "O": {"from": 0.08, "to": 0.23}}}, "without_it_on_the_same_k_points": {"sizes_of_spin_moments_μB": {"Ir": 1.04, "O": {"from": 0.08, "to": 0.25}}}, "list_of_orders": [{"order": "the ground state's order (spins opposed in all of the Ir–Ir pairs at 5.12 Å, all at 5.21 Å and none at 6.67 Å)", "energy_meV_per_magnetic_atom": -89}, {"order": "spins opposed in half of the Ir–Ir pairs at 5.12 Å, none at 5.21 Å and half at 6.67 Å", "energy_meV_per_magnetic_atom": -72}, {"order": "spins opposed in half of the Ir–Ir pairs at 5.12 Å, half at 5.21 Å and none at 6.67 Å", "energy_meV_per_magnetic_atom": -72}, {"order": "spins opposed in half of the Ir–Ir pairs at 5.12 Å, half at 5.21 Å and all at 6.67 Å", "energy_meV_per_magnetic_atom": -72}, {"order": "parallel spins", "energy_meV_per_magnetic_atom": 0}]}, "structure": {"cell": {"a": 9.416, "b": 9.428, "c": 5.55, "beta": 96.28}, "sites": [["Ca", "4e", 0, 0.0906, 0.25], ["Zn", "8f", 0.1778, 0.4075, 0.3015], ["Ir", "4e", 0, 0.7277, 0.25], ["O", "8f", 0.1039, 0.2707, 0.0624], ["O", "8f", 0.1164, 0.1156, 0.6375], ["O", "8f", 0.1275, 0.4122, 0.6369]], "relaxed_in": "r²SCAN", "starting_structure": "a calculated one from the Alexandria database"}, "ground_state": {"method": "r²SCAN", "program": "dft", "energy_above_hull_meV_per_atom": 56}, "notes_on_the_results": {"notes": ["By their coarse meshes of k-points, the list's energies can be several meV off.", "Spins are opposed in all of the Ir–Ir pairs at 5.11 Å and in all at 5.21 Å. The spins form alternating (110) layers, 3.0 to 3.6 Å apart.", "This is the lowest state found from 11 collinear starts. The list's distances and energies, per Ir, are from rougher runs with fewer k-points, on the structure relaxed from parallel spins. With the two compared states relaxed and with the full k-points, this state lies 91 meV per Ir below parallel spins. The list leaves out further states, from −71 up. In the list, the state at 0 is a metal.", "Without a U, the gap in r²SCAN of a compound with moments on an open d shell can be several times too narrow."]}}